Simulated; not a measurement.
{"formula": "Zn4MnTe5", "space_group": "I-4", "property": "infrared spectrum", "method": {"name": "r²SCAN+rVV10, from the harmonic vibrations at Γ and the Born charges, with those charges from Berry phases, and with the electronic permittivity in PBEsol+U (U = 3.9 eV on Mn)", "program": "dft", "known_error": "In our tests of r²SCAN on 200 measured infrared and Raman lines of 41 crystals, half of the frequencies were within 1.6% and nine in ten within 7%, soft ones worst, but no intensity was compared with a measurement; none of those tests was on a magnet."}, "notes": ["By symmetry, the optical modes are 6A, seen in Raman spectra alone; and 7B + 7E, seen in both Raman and infrared spectra.", "Only a few kinds of bond are examined in naming a mode's motion, so it may also stretch others.", "The lines are at their harmonic, transverse frequencies. Stability away from Γ wasn't calculated. Intensities are areas, averaged over directions and for a mole of the formula as it's written. A relative one has the largest as 100, and is null where symmetry forbids the line. Brackets give the direction of the field that is absorbed. Only the main shares of the kinetic energy are given.", "The values leave out spin–orbit coupling.", "The remaining notes are on the crystal's structure and ground state.", "Without a U, the gap in r²SCAN+rVV10 of a compound with moments on an open d shell can be several times too narrow.", "With spin–orbit coupling a gap in r²SCAN+rVV10 is usually too narrow, so it needn't be nearer the real one than the gap without.", "r²SCAN+rVV10 can choose the wrong magnetic order, or give one to a crystal that really has none."], "caution": "Some of these results are doubtful; see the notes after them.", "structure": {"cell": {"a": 9.679, "c": 6.128}, "sites": [["Zn", "8g", 0.0999, 0.3022, 0.5005], ["Mn", "2a", 0, 0, 0], ["Te", "2c", 0, 0.5, 0.25], ["Te", "8g", 0.1025, 0.7964, 0.7428]], "relaxed_in": "r²SCAN+rVV10", "starting_structure": "a calculated one, made by putting other elements into a structure from the Materials Project or the Crystallography Open Database and relaxing it with the learned potential PET-OMat"}, "values": {"infrared_active_lines": 14, "strongest_line_cm-1": 176, "its_intensity_km_per_mol": 402, "total_intensity_km_per_mol": 1329, "highest_polar_longitudinal_frequency_cm-1": 210, "lines": [{"frequency_cm-1": 59, "symmetry": "B (∥ c)", "relative_intensity": 0, "raman_active": true, "kinetic_energy": "Te 56%, Zn 40%"}, {"frequency_cm-1": 62, "symmetry": "A", "relative_intensity": null, "raman_active": true, "kinetic_energy": "Te 52%, Zn 48%"}, {"frequency_cm-1": 63, "symmetry": "E (⊥ c)", "relative_intensity": 0, "raman_active": true, "kinetic_energy": "Te 59%, Zn 24%, Mn 17%"}, {"frequency_cm-1": 71, "symmetry": "E (⊥ c)", "relative_intensity": 0, "raman_active": true, "kinetic_energy": "Te 53%, Zn 44%"}, {"frequency_cm-1": 72, "symmetry": "B (∥ c)", "relative_intensity": 0, "raman_active": true, "kinetic_energy": "Te 57%, Zn 27%, Mn 17%"}, {"frequency_cm-1": 73, "symmetry": "A", "relative_intensity": null, "raman_active": true, "kinetic_energy": "Te 53%, Zn 47%"}, {"frequency_cm-1": 120, "symmetry": "A", "relative_intensity": null, "raman_active": true, "kinetic_energy": "Te 90%"}, {"frequency_cm-1": 126, "symmetry": "B (∥ c)", "relative_intensity": 0, "raman_active": true, "kinetic_energy": "Te 89%"}, {"frequency_cm-1": 126, "symmetry": "E (⊥ c)", "relative_intensity": 0, "raman_active": true, "kinetic_energy": "Te 88%"}, {"frequency_cm-1": 167, "symmetry": "A", "relative_intensity": null, "raman_active": true, "kinetic_energy": "Zn 86%", "motion": "stretches Zn–Te"}, {"frequency_cm-1": 170, "symmetry": "E (⊥ c)", "relative_intensity": 6, "raman_active": true, "kinetic_energy": "Zn 77%, Te 20%", "motion": "stretches Zn–Te"}, {"frequency_cm-1": 171, "symmetry": "B (∥ c)", "relative_intensity": 12, "raman_active": true, "kinetic_energy": "Zn 78%, Te 20%", "motion": "stretches Zn–Te"}, {"frequency_cm-1": 176, "symmetry": "B (∥ c)", "relative_intensity": 25, "raman_active": true, "kinetic_energy": "Zn 63%, Te 36%", "motion": "stretches Zn–Te"}, {"frequency_cm-1": 176, "symmetry": "A", "relative_intensity": null, "raman_active": true, "kinetic_energy": "Zn 56%, Te 44%", "motion": "stretches Zn–Te"}, {"frequency_cm-1": 176, "symmetry": "E (⊥ c)", "relative_intensity": 100, "raman_active": true, "kinetic_energy": "Zn 61%, Te 39%", "motion": "stretches Zn–Te"}, {"frequency_cm-1": 181, "symmetry": "E (⊥ c)", "relative_intensity": 69, "raman_active": true, "kinetic_energy": "Zn 55%, Te 44%", "motion": "stretches Zn–Te"}, {"frequency_cm-1": 181, "symmetry": "B (∥ c)", "relative_intensity": 52, "raman_active": true, "kinetic_energy": "Zn 54%, Te 44%", "motion": "stretches Zn–Te"}, {"frequency_cm-1": 182, "symmetry": "A", "relative_intensity": null, "raman_active": true, "kinetic_energy": "Zn 53%, Te 47%", "motion": "stretches Zn–Te"}, {"frequency_cm-1": 197, "symmetry": "E (⊥ c)", "relative_intensity": 44, "raman_active": true, "kinetic_energy": "Mn 68%, Te 31%", "motion": "stretches Mn–Te"}, {"frequency_cm-1": 199, "symmetry": "B (∥ c)", "relative_intensity": 21, "raman_active": true, "kinetic_energy": "Mn 67%, Te 32%", "motion": "stretches Mn–Te"}]}, "ground_state": {"method": "r²SCAN+rVV10", "program": "dft", "energy_above_hull_meV_per_atom": 13, "magnetic_order": "antiferromagnetic"}, "notes_on_the_results": {"notes": ["HSE06 gave no electronic permittivity. The response to a field didn't converge with the k-points of our usual mesh, and no finer one was run. So PBEsol stood in for HSE06, with a U of 3.9 eV on Mn. In our tests PBEsol+U's value was 8 to 34% above HSE06's in seven magnets, and 81% in one with a narrow gap, so it doesn't compare well with another crystal's in HSE06.", "The Born charges, as means over directions and each element's atoms, are 2.01 for Zn, 1.74 for Mn and −1.96 for Te.", "The remaining notes are on the crystal's structure and ground state.", "The ground state's band edges weren't searched for again with spin–orbit coupling, so its gap with that may be too wide."]}, "run_times": {"this_property": ["r²SCAN+rVV10 finite-difference Γ-point phonons with their ground state (20 atoms, 24 k-points, spin-polarised): 21 min on 16 vCPUs (AMD EPYC).", "r²SCAN+rVV10 single point with Berry-phase polarisation, 14 runs (20 atoms, 45 k-points, spin-polarised): 72 s to 6.0 min each on 16 vCPUs, summing to 48 min.", "r²SCAN+rVV10 single point with Berry-phase polarisation, 3 runs (20 atoms, 45 k-points, spin-polarised): 23 to 25 s each on one H100 GPU, summing to 72 s.", "HSE06 single point (20 atoms, 8 k-points, spin-polarised): 42 s on 16 vCPUs (AMD EPYC).", "HSE06 DFPT permittivity and Born charges with their ground state (20 atoms, 8 k-points, spin-polarised): 17 min on 32 vCPUs (AMD EPYC).", "PBEsol+U single point, 2 runs (20 atoms, spin-polarised): 15 s (16 k-points) and 75 s (72 k-points) on 4 vCPUs (Intel Xeon).", "PBEsol+U single point with band energies, 2 runs (20 atoms, 72 k-points, spin-polarised): 55 s (bands at 3 k-points) and 83 s (bands at 38 k-points) on 4 vCPUs.", "PBEsol+U DFPT permittivity and Born charges with their ground state (20 atoms, 8 k-points, spin-polarised): 7.4 min on 4 vCPUs (AMD EPYC 9R45).", "PBEsol+U DFPT permittivity and Born charges with their ground state, 2 runs (20 atoms, spin-polarised): 5.8 min (54 k-points, 96-point k-mesh for the field's response in a reduced basis) and 43 min (160 k-points, 1,400-point k-mesh for the field's response in a reduced basis) on 32 vCPUs.", "Together these used 54 vCPU-hours and 72 s of an H100."]}}